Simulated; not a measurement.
{"formula": "Hf8C4N", "space_group": "R-3m", "property": "plasma frequency and Fermi velocity", "method": {"name": "r²SCAN", "program": "The DFT code and BoltzTraP2 26.3.1", "known_error": "In our tests on 28 metals, its plasma frequencies missed the measured ones by 13% in the median and were mostly too high, most of all in the magnets Fe and FeSn, at 1.7 and 2.6 times the measured."}, "notes": ["BoltzTraP2 interpolated the bands from 781 irreducible k-points. The sums over the Fermi surface are at 300 K, without spin–orbit coupling. The plasma frequency is Drude's, unscreened. All electrons are taken to have one mean free path λ, which isn't calculated. Correlations that make electrons heavier are left out."], "values": {"plasma_frequency_eV": 2.63, "rms_fermi_velocity_1e5_m_per_s": 3.41, "resistivity_times_mean_free_path_1e-16_ohm_m2": 26.9, "lowest_plasma_frequency_eV": 2.34, "highest_plasma_frequency_eV": 2.76, "resistivity_times_mean_free_path_along_best_axis_1e-16_ohm_m2": 24.7, "resistivity_times_mean_free_path_along_worst_axis_1e-16_ohm_m2": 32.7}, "structure": {"cell": {"a": 6.535, "c": 15.81}, "sites": [["Hf", "6c", 0, 0, 0.2549], ["Hf", "18h", 0.163, 0.837, 0.5866], ["C", "3a", 0, 0, 0], ["C", "9e", 0.5, 0, 0], ["N", "3b", 0, 0, 0.5]], "relaxed_in": "r²SCAN", "starting_structure": "a calculated one from the Alexandria database"}, "ground_state": {"method": "r²SCAN", "program": "dft", "energy_above_hull_meV_per_atom": 10, "magnetic_order": "none"}, "notes_on_the_results": {"notes": ["The plasma frequency is 2.76 eV in the ab plane and 2.34 along c, with a root mean square of 2.63. On their own k-mesh, these sums have 0.34 states per eV and atom at the Fermi level.", "The resistivity times λ is 24.7 × 10⁻¹⁶ Ω m² in the ab plane and 32.7 along c, with a harmonic mean of 26.9."]}, "run_times": {"this_property": ["r²SCAN single point with band energies (13 atoms, 6×6×6 k-mesh, bands at 44 k-points): 31 s on 4 vCPUs (AMD EPYC).", "r²SCAN single point with band energies, 6 runs (13 atoms, 6×6×6 k-mesh): from 15 s (bands at 116 k-points) to 43 s (bands at 781 k-points) on 16 vCPUs (AMD EPYC), summing to 2.9 min.", "BoltzTraP2, band interpolation and Boltzmann transport, 4 runs (13 atoms): from 3 s (5 bands, 44 irreducible k-points) to 5 s (6 bands, 781 irreducible k-points) on 4 vCPUs (AMD EPYC), summing to 16 s.", "Together these used 50 vCPU-minutes."]}}